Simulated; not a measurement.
{"material": "amorphous SiO₂/largely crystalline HfO₂ with an oxide layer of 75% W and 25% Na", "family": "dipole layers between amorphous silica and largely crystalline hafnia", "design": {"dopant": "W", "codopant": "Na", "share": 25}, "added_cations_1e14_per_cm2": {"Na": 1.81, "W": 5.44}, "method": "Learned potentials made this structure. NEP89 quenched the two films, and PET-MAD relaxed them, and then, with every mass set to 25 u, melted the middle of the stack at 5000 K, held it at 3200 K for 4.5 ps, cooled it to 1400 K in 9 ps and then to 100 K, and relaxed it. r²SCAN at 500 eV (PAW, Γ point, dipole correction) then relaxed it for up to 12 steps, towards 0.12 eV/Å. Atoms tagged 0 stayed where the potentials put them, and those tagged 2 moved as one body. The undoped stacks' and crystalline oxides' values were calculated beforehand in the DFT code, with the same PAW files. A threshold shift is the vacuum step of a blank, which is the same stack with a layer of HfO₂, less this stack's.", "check_against_measurements": "This method missed its check: for six elements, differences between mean shifts were 0.32 V off, where 0.25 was allowed and predicting no change gives 0.44. That supports a large change's direction, and not its size. The other quantities are unchecked. No measured shift was compared for Na. No measured shift was compared for W.", "limits": "There is no silicon channel, gate metal or fixed charge, and the layer was put at the interface by hand. The potentials have no explicit long-range electrostatics. PET-MAD's energies favour large dipoles more than r²SCAN's do, so it probably exaggerates differences between layers. The slab's free faces can set its gap. The melt's height is fixed by an assumed volume for each oxide, which the added thickness mostly repeats.", "note": "This is one small glass. Its step scatters from glass to glass by 0.6 to 1.2 V, depending on the layer, so only the mean of many is a prediction. A state's shares are as the DFT code divides it among the atoms, and another division would give other shares.", "zero_of_the_shifts": "The blank only adds HfO₂ to HfO₂, which should shift nothing, yet its vacuum step lies 0.26 ± 0.05 V from that of the stack with no layer, for an unknown cause. So the zero of these shifts is unsure by about that much, and those from the blank were mostly more negative than the measured ones.", "threshold_shift_of_all_cells_V": {"mean": -0.614, "standard_error": 0.08, "cells": 126, "mean_from_the_stack_with_no_layer": -0.355}, "r2SCAN": {"vacuum_step_hafnia_less_silica_eV": -1.627, "slab_gap_eV": 3.436, "highest_filled_state_shares": {"Si": 0.0, "O": 0.97, "Hf": 0.01, "Na": 0.0, "W": 0.02}, "lowest_empty_state_shares": {"Si": 0.0, "O": 0.39, "Hf": 0.03, "Na": 0.0, "W": 0.58}, "threshold_shift_V": 0.101, "largest_force_left_eV_per_angstrom": 0.099, "dopants": {"Na": {"effective_coordination_number": 4.41, "oxygen_bond_angstrom": 2.363, "share_of_its_oxygens_on_Si": 0.0, "share_of_its_oxygens_on_Hf": 0.33}, "W": {"effective_coordination_number": 3.96, "oxygen_bond_angstrom": 1.802, "share_of_its_oxygens_on_Si": 0.0, "share_of_its_oxygens_on_Hf": 0.41}}, "Si_O_Si_bridges": 48, "oxygens_on_one_Si": 0, "O_O_bonds": 0}, "structure_from_the_learned_potentials": {"cell_angstrom": [10.5, 10.5, 30.0], "elements": "Si Si O O Si O Si O Si Si O O O O O O Si O O Si O O Si O O O O O Si O O O O Si O O Si Si O O Si O Si Si O O Si Si O O O O O O Si O O O O O O O Si O O Si O Si Si O O Si O O O Hf Hf O Hf Hf O Hf Hf O O O O O O Hf O O O O O O O O O Hf Hf O O O Hf Hf O O O Hf O O O O Hf O Hf O O Hf Hf O Hf Hf Hf Hf O O O O O Hf O Hf O O O O O Hf O O O Hf Na W O O W W O O O O Na O O W O O O W W O O O O O O O O", "tags": "101011110001111000100001101100000001100111100011101010011100011000010001112212221112122122111221222121121112122221211122121121211122221121211122111111111111111111111111111", "positions_angstrom": [[0.799, 4.045, 11.792], [3.743, 7.962, 6.107], [9.567, 7.87, 12.647], [6.683, 7.696, 8.002], [9.23, 6.445, 11.9], [1.202, 7.797, 9.447], [6.241, 9.633, 11.987], [2.715, 5.627, 9.159], [7.82, 4.75, 7.16], [2.595, 2.684, 7.437], [5.491, 1.182, 6.274], [2.545, 0.809, 12.494], [4.999, 5.479, 12.482], [8.263, 0.505, 19.272], [6.031, 9.846, 10.371], [7.615, 5.301, 8.679], [2.109, 6.927, 8.417], [10.08, 1.79, 8.273], [6.073, 6.722, 10.387], [6.416, 6.373, 8.887], [4.412, 10.348, 8.236], [3.906, 3.559, 7.756], [4.159, 0.345, 6.699], [7.825, 9.883, 12.32], [5.883, 8.104, 12.492], [9.396, 4.462, 6.997], [4.305, 2.823, 12.577], [4.261, 1.211, 10.502], [6.806, 7.455, 6.39], [1.114, 6.364, 7.285], [6.284, 1.548, 8.77], [2.072, 2.208, 8.873], [2.573, 7.153, 5.255], [4.028, 4.717, 8.877], [5.128, 5.672, 8.224], [0.375, 3.611, 10.255], [10.078, 8.03, 9.533], [6.64, 1.864, 7.205], [7.368, 5.939, 6.135], [2.375, 4.538, 11.937], [0.954, 1.107, 12.228], [10.243, 5.213, 12.236], [9.379, 9.402, 12.075], [9.496, 8.738, 6.462], [3.752, 9.564, 5.807], [1.523, 3.654, 6.763], [4.068, 1.26, 12.114], [0.594, 2.176, 9.491], [4.454, 4.14, 10.318], [0.493, 5.216, 5.067], [7.671, 6.074, 12.337], [6.892, 3.44, 6.928], [0.641, 2.662, 12.671], [9.544, 8.254, 8.024], [1.056, 6.641, 5.693], [9.378, 6.759, 10.295], [9.687, 9.296, 10.469], [0.647, 1.051, 10.629], [3.296, 7.754, 7.672], [2.926, 1.389, 6.546], [8.011, 1.134, 6.807], [10.417, 10.454, 12.766], [3.998, 4.273, 11.872], [10.473, 7.84, 5.51], [5.292, 7.533, 5.775], [9.605, 1.288, 6.779], [10.063, 10.273, 6.397], [5.265, 0.476, 9.47], [0.107, 3.94, 6.059], [7.954, 8.522, 5.92], [10.096, 2.412, 5.671], [6.144, 6.57, 11.978], [3.352, 5.823, 20.556], [5.838, 9.234, 21.218], [1.949, 4.024, 23.116], [8.668, 0.523, 24.498], [7.051, 9.377, 19.51], [4.667, 7.528, 22.922], [3.422, 0.525, 24.507], [6.083, 2.274, 23.397], [1.238, 6.172, 14.438], [1.862, 9.392, 19.462], [1.81, 2.213, 19.62], [9.919, 4.027, 22.911], [0.535, 2.282, 21.268], [9.918, 0.526, 22.915], [4.718, 2.278, 24.874], [8.552, 9.136, 20.942], [4.668, 0.529, 22.919], [0.835, 5.775, 23.397], [0.992, 0.846, 15.183], [8.552, 7.844, 18.645], [3.282, 2.383, 21.059], [9.917, 7.526, 22.912], [1.948, 7.527, 23.117], [3.266, 3.691, 18.846], [9.966, 2.278, 24.872], [7.526, 9.276, 24.921], [7.525, 5.771, 24.926], [7.098, 2.204, 19.606], [6.083, 9.275, 23.399], [3.558, 8.128, 18.747], [4.79, 4.408, 16.537], [2.275, 2.275, 24.933], [9.819, 7.544, 20.788], [9.617, 0.494, 20.828], [4.044, 9.48, 16.173], [2.276, 9.276, 24.932], [8.525, 2.251, 21.12], [3.42, 7.525, 24.509], [7.197, 0.525, 23.106], [4.668, 4.032, 22.922], [1.948, 0.525, 23.119], [0.806, 7.52, 19.356], [0.835, 2.275, 23.401], [5.794, 2.308, 21.268], [9.702, 3.98, 20.787], [5.781, 5.764, 21.29], [9.967, 9.271, 24.872], [8.672, 7.521, 24.498], [7.153, 5.605, 19.214], [7.524, 2.272, 24.92], [4.371, 0.532, 20.841], [4.579, 7.537, 20.763], [0.834, 9.274, 23.4], [1.745, 5.726, 19.405], [7.198, 4.025, 23.107], [7.688, 3.437, 15.172], [7.662, 5.197, 17.294], [5.916, 4.031, 19.361], [7.194, 7.523, 23.114], [3.42, 4.025, 24.508], [9.966, 5.772, 24.869], [8.671, 4.022, 24.496], [0.561, 5.773, 21.252], [3.303, 9.182, 21.004], [4.717, 5.776, 24.883], [8.592, 5.878, 20.612], [2.274, 5.776, 24.928], [4.523, 4.034, 20.796], [7.0, 2.383, 17.506], [8.479, 3.775, 19.155], [4.719, 9.278, 24.878], [6.08, 5.773, 23.405], [6.444, 5.604, 15.314], [9.056, 8.101, 16.855], [10.008, 4.484, 16.177], [2.097, 5.805, 17.418], [4.779, 8.411, 17.29], [1.033, 5.388, 15.937], [1.624, 2.102, 17.522], [0.686, 4.026, 19.371], [5.764, 0.54, 19.412], [5.056, 6.969, 16.4], [5.939, 0.712, 16.208], [6.414, 9.279, 17.51], [0.582, 9.3, 21.219], [3.463, 3.398, 16.937], [0.466, 0.581, 19.348], [2.203, 3.916, 15.63], [9.473, 9.83, 16.613], [0.538, 0.754, 16.81], [8.298, 3.439, 16.773], [3.021, 0.569, 19.336], [6.031, 7.395, 19.294], [4.102, 1.851, 16.561], [5.227, 0.229, 12.709], [7.898, 7.633, 15.673], [10.472, 7.073, 16.596], [1.449, 9.79, 17.44], [9.543, 2.013, 16.904]]}, "structure_after_r2SCAN": {"cell_angstrom": [10.5, 10.5, 30.0], "elements": "Si Si O O Si O Si O Si Si O O O O O O Si O O Si O O Si O O O O O Si O O O O Si O O Si Si O O Si O Si Si O O Si Si O O O O O O Si O O O O O O O Si O O Si O Si Si O O Si O O O Hf Hf O Hf Hf O Hf Hf O O O O O O Hf O O O O O O O O O Hf Hf O O O Hf Hf O O O Hf O O O O Hf O Hf O O Hf Hf O Hf Hf Hf Hf O O O O O Hf O Hf O O O O O Hf O O O Hf Na W O O W W O O O O Na O O W O O O W W O O O O O O O O", "tags": "101011110001111000100001101100000001100111100011101010011100011000010001112212221112122122111221222121121112122221211122121121211122221121211122111111111111111111111111111", "positions_angstrom": [[0.808, 4.031, 11.787], [3.743, 7.962, 6.107], [9.596, 7.865, 12.637], [6.683, 7.696, 8.002], [9.249, 6.441, 11.895], [1.207, 7.805, 9.444], [6.254, 9.626, 11.972], [2.714, 5.626, 9.157], [7.82, 4.75, 7.16], [2.595, 2.684, 7.437], [5.491, 1.182, 6.274], [2.561, 0.794, 12.432], [5.003, 5.471, 12.46], [8.941, 0.517, 19.142], [6.05, 9.836, 10.358], [7.615, 5.301, 8.679], [2.109, 6.927, 8.417], [10.08, 1.79, 8.273], [6.111, 6.72, 10.394], [6.416, 6.373, 8.887], [4.412, 10.348, 8.236], [3.906, 3.559, 7.756], [4.159, 0.345, 6.699], [7.838, 9.873, 12.324], [5.895, 8.101, 12.485], [9.396, 4.462, 6.997], [4.33, 2.81, 12.564], [4.278, 1.214, 10.485], [6.806, 7.455, 6.39], [1.114, 6.364, 7.285], [6.284, 1.548, 8.77], [2.072, 2.208, 8.873], [2.573, 7.153, 5.255], [4.028, 4.717, 8.877], [5.128, 5.672, 8.224], [0.368, 3.609, 10.256], [10.083, 8.028, 9.53], [6.64, 1.864, 7.205], [7.368, 5.939, 6.135], [2.386, 4.506, 11.917], [0.968, 1.099, 12.215], [10.264, 5.212, 12.251], [9.393, 9.397, 12.071], [9.496, 8.738, 6.462], [3.752, 9.564, 5.807], [1.523, 3.654, 6.763], [4.086, 1.252, 12.094], [0.592, 2.176, 9.489], [4.464, 4.13, 10.309], [0.493, 5.216, 5.067], [7.687, 6.076, 12.362], [6.892, 3.44, 6.928], [0.652, 2.651, 12.672], [9.544, 8.254, 8.024], [1.056, 6.641, 5.693], [9.385, 6.753, 10.292], [9.687, 9.294, 10.467], [0.632, 1.048, 10.623], [3.296, 7.754, 7.672], [2.926, 1.389, 6.546], [8.011, 1.134, 6.807], [10.435, 10.446, 12.775], [4.01, 4.258, 11.862], [10.473, 7.84, 5.51], [5.292, 7.533, 5.775], [9.605, 1.288, 6.779], [10.063, 10.273, 6.397], [5.277, 0.467, 9.464], [0.107, 3.94, 6.059], [7.954, 8.522, 5.92], [10.096, 2.412, 5.671], [6.15, 6.563, 11.982], [4.041, 5.845, 20.417], [6.534, 9.231, 21.063], [2.644, 4.029, 22.962], [9.363, 0.528, 24.344], [7.747, 9.387, 19.363], [5.362, 7.534, 22.769], [4.117, 0.53, 24.354], [6.778, 2.28, 23.243], [1.774, 6.207, 14.226], [2.544, 9.401, 19.286], [2.494, 2.233, 19.464], [10.614, 4.032, 22.758], [1.23, 2.283, 21.116], [10.613, 0.531, 22.762], [5.413, 2.283, 24.72], [9.25, 9.135, 20.788], [5.362, 0.534, 22.766], [1.53, 5.78, 23.244], [1.539, 0.873, 15.042], [9.252, 7.852, 18.499], [3.969, 2.395, 20.902], [10.612, 7.531, 22.759], [2.643, 7.532, 22.964], [3.9, 3.766, 18.719], [10.661, 2.283, 24.718], [8.221, 9.281, 24.768], [8.22, 5.776, 24.773], [7.779, 2.211, 19.475], [6.778, 9.28, 23.246], [4.238, 8.134, 18.579], [5.374, 4.608, 16.407], [2.97, 2.28, 24.779], [10.522, 7.55, 20.638], [10.308, 0.505, 20.679], [4.722, 9.655, 16.147], [2.971, 9.281, 24.778], [9.216, 2.263, 20.98], [4.115, 7.53, 24.355], [7.892, 0.53, 22.952], [5.363, 4.037, 22.768], [2.642, 0.53, 22.965], [1.507, 7.517, 19.205], [1.53, 2.28, 23.247], [6.478, 2.313, 21.121], [10.382, 3.996, 20.641], [6.495, 5.77, 21.115], [10.662, 9.276, 24.718], [9.366, 7.526, 24.345], [7.807, 5.612, 19.114], [8.219, 2.278, 24.767], [5.051, 0.541, 20.687], [5.257, 7.554, 20.604], [1.529, 9.279, 23.247], [2.439, 5.715, 19.249], [7.893, 4.03, 22.953], [8.307, 3.43, 15.034], [8.266, 5.196, 17.168], [6.571, 4.032, 19.209], [7.889, 7.528, 22.96], [4.115, 4.03, 24.354], [10.661, 5.777, 24.715], [9.366, 4.027, 24.343], [1.26, 5.778, 21.101], [3.99, 9.187, 20.846], [5.412, 5.781, 24.73], [9.288, 5.898, 20.473], [2.969, 5.781, 24.774], [5.196, 4.046, 20.645], [7.644, 2.401, 17.38], [9.129, 3.806, 19.034], [5.414, 9.283, 24.724], [6.775, 5.778, 23.251], [7.128, 5.681, 15.157], [9.754, 8.149, 16.721], [10.598, 4.556, 15.975], [2.74, 5.737, 17.251], [5.47, 8.47, 17.134], [1.625, 5.442, 15.741], [2.294, 2.13, 17.366], [1.34, 4.038, 19.222], [6.439, 0.539, 19.262], [5.678, 7.121, 16.094], [6.544, 0.782, 16.109], [7.128, 9.286, 17.362], [1.28, 9.32, 21.055], [4.061, 3.574, 16.775], [1.136, 0.609, 19.18], [2.806, 3.985, 15.409], [10.09, 9.895, 16.489], [1.174, 0.8, 16.69], [8.914, 3.469, 16.634], [3.692, 0.58, 19.192], [6.689, 7.405, 19.111], [4.76, 2.057, 16.4], [5.243, 0.222, 12.686], [8.599, 7.618, 15.569], [11.197, 7.141, 16.469], [2.088, 9.813, 17.284], [10.199, 2.082, 16.81]]}, "run_times": ["melt and quench of 2 cells with the learned potential PET-MAD, 64 runs (171 atoms): 2,325 to 6,696 s each on 4 vCPUs (AMD EPYC, Intel Xeon).", "r²SCAN relaxation, 127 runs (171 atoms): 141 to 1,203 s each on 16 vCPUs (AMD EPYC, Intel Xeon).", "HSE06 single point, 4 runs (171 atoms): 728 to 1,085 s each on 16 vCPUs (AMD EPYC, Intel Xeon)."]}